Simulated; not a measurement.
{"material": "LaRh₂ on AlN(0001)", "family": "contacts to nitride semiconductors", "design": {"semiconductor": "AlN", "face": "(0001)", "contact": "LaRh2"}, "name": "LaRh₂ on AlN(0001)", "semiconductor": "AlN", "semiconductor_face": "(0001)", "contact": "LaRh2", "contact_structure": "relaxed from COD 1539384", "contact_space_group": "Fd-3m", "spin": "none, so any magnetic order is left out", "terminating_element": null, "segregated_element": null, "method": "Periodic cells of alternating semiconductor and contact, each with two interfaces and its own orientation of the contact, which takes the strain. The learned potential PET-MAD chose each cell's endings and arrangement. Our DFT code then relaxed all but the semiconductor's middle in r²SCAN (PAW, 480 eV). A barrier joins r²SCAN's Fermi level to the bulk's HSE06 band edges through the electrostatic potential in that middle, with spin–orbit coupling in the valence edge. It is the named face's, and the interface energy is the mean of that face's and the opposite one's. The interface energy is against the bulk semiconductor and the strained contact, whose strain energy is the learned potential's, at the chemical potentials given, which are in the middle of any range that is left free, and against the pure element for any added atoms. That with no reservoir has each cell at the potentials that favour it least, of those that the two crystals allow. A relaxation has settled once its forces are under 0.12 eV/Å and the next step promises under 0.03 eV, or once they are under 0.35 eV/Å and two steps have gained under 0.03 eV.", "check_against_measurements": {"summary": "This method failed its comparison with measurements on such contacts. Against published electron barriers of 13 contacts on GaN and AlN, it was 1.16 eV off (root mean square), though studies of n-type and p-type layers differ by more than that among themselves. Within one study, the difference between two contacts was 1.00 eV off, which is worse than the 0.42 eV of predicting none. AlGaN₂, BN, most compounds and interface energies are unchecked. That comparison came before the search was made to favour stoichiometric faces, and a rerun of most of its cases was still worse than predicting none. The calculated gaps of GaN and AlN are 3.15 and 5.61 eV, against a measured 3.43 (Liu et al., MRS Proceedings) and 6.02 (Physical Review B 82, 075208, 2010). So these values are this method's, and aren't known to be a real contact's.", "properties": {}}, "notes": ["with one cell, the barrier is that of the arrangement found, and another search could give a different one", "on this polar face the barrier is rough, as the potential's slope in the semiconductor's middle is followed in a straight line to the face", "every interface is clean and at 0 K; the search lets the outer 3 to 4 Å of each crystal mix, which for a reactive metal can take up most or all of the contact, as that may be only 11 Å thick", "the search is short and can miss the lowest arrangement, and the barriers have no image lowering or band bending", "the k-mesh is shifted to leave out the zone's centre, so states at a band's very edge aren't sampled; a negative barrier means that the Fermi level lies in the band, and its size is rough", "VASP supplied the band edges' small steps from the k-mesh to the true extrema, and the spin–orbit shift", "in choosing the cells, any more or less N than a stoichiometric face has was priced at whichever end of the semiconductor's range of chemical potentials favours it least", "the search could add or remove outer atoms, so the element that meets the contact needn't be the one that usually ends this face"], "electron_barrier_eV": 3.1, "hole_barrier_eV": 2.51, "hse06_band_gap_eV": 5.61, "interface_energy_J_per_m2": 1.74, "interface_energy_with_no_reservoir_J_per_m2": 1.74, "values_are": "means over the cells", "cells_without_a_result": 0, "barrier_standard_error_eV": 0.27, "barrier_standard_error_is": "from the 0.27 eV by which such a contact's cells usually scatter", "chemical_potentials_against_the_elements_eV": {"Al": -1.63, "N": -1.63, "La": -1.1, "Rh": -0.55}, "cells": [{"contact_face": "(111)", "contact_strains_percent": [-0.6, -0.6], "area_angstrom2": 25.1, "formula": "Al27La6N27Rh12", "electron_barrier_eV": 3.1, "hole_barrier_eV": 2.51, "interface_energy_J_per_m2": 1.74, "rough_electron_barrier_at_the_opposite_face_eV": 2.52, "k_mesh": [6, 6, 1], "largest_force_eV_per_angstrom": 0.049, "relaxation_settled": true, "thickest_mixed_layer_angstrom": 0.0, "contact_atoms": 18, "contact_atoms_over_3.6_angstrom_from_the_semiconductors": 12, "structure_from_the_learned_potential": {"lattice_angstrom": [[0.0, 5.38, 0.0], [-4.659, -2.69, 0.0], [-0.859, 0.238, 35.885]], "species": ["Rh", "Rh", "Rh", "La", "Rh", "La", "N", "N", "N", "Al", "Al", "Al", "N", "N", "N", "Al", "Al", "Al", "N", "N", "N", "Al", "Al", "Al", "N", "N", "N", "Al", "Al", "Al", "N", "N", "N", "Al", "Al", "Al", "N", "N", "N", "Al", "Al", "Al", "N", "N", "N", "Al", "Al", "Al", "N", "N", "N", "Al", "Al", "Al", "N", "N", "N", "Al", "Al", "Al", "Rh", "Rh", "Rh", "La", "Rh", "La", "Rh", "Rh", "Rh", "La", "Rh", "La"], "cartesian_positions_angstrom": [[-1.555, 3.556, -14.581], [-3.921, -0.462, -14.577], [-3.913, 2.186, -14.566], [-1.57, 0.879, -12.646], [-0.038, 3.546, -12.36], [-3.124, -1.808, -12.188], [-1.574, 2.677, -10.327], [-3.088, -0.018, -10.323], [-4.657, -2.669, -10.318], [-1.519, 4.483, -9.655], [-3.122, 1.757, -9.653], [-0.021, 1.818, -9.652], [-1.55, 4.481, -7.78], [-3.107, 1.789, -7.78], [-0.002, 1.797, -7.778], [-4.658, -2.688, -7.166], [-1.556, 2.689, -7.164], [-3.104, -0.003, -7.164], [-3.106, -0.001, -5.28], [0.0, -0.0, -5.28], [-1.554, 2.689, -5.279], [-0.0, 1.793, -4.673], [-1.553, 4.482, -4.672], [-3.107, 1.792, -4.672], [0.0, 1.793, -2.781], [-1.553, 4.483, -2.781], [-3.106, 1.793, -2.781], [-3.106, 0.0, -2.193], [0.0, 0.0, -2.193], [-1.553, 2.69, -2.193], [-3.106, 0.0, -0.294], [0.0, 0.0, -0.294], [-1.553, 2.69, -0.294], [0.0, 1.793, 0.294], [-1.553, 4.483, 0.294], [-3.106, 1.793, 0.294], [0.0, 1.793, 2.193], [-1.553, 4.483, 2.193], [-3.106, 1.793, 2.193], [-3.106, 0.0, 2.781], [0.0, 0.0, 2.781], [-1.553, 2.69, 2.781], [-3.105, 0.0, 4.69], [-0.0, -0.001, 4.685], [-1.554, 2.691, 4.688], [-0.001, 1.792, 5.262], [-1.55, 4.484, 5.269], [-3.108, 1.795, 5.266], [-0.004, 1.794, 7.171], [-3.111, 1.795, 7.179], [-1.544, 4.484, 7.185], [-3.108, -0.004, 7.736], [-1.556, 2.686, 7.742], [-4.654, -2.678, 7.761], [-3.109, -0.019, 9.641], [-1.565, 2.688, 9.661], [-4.642, -2.655, 9.698], [-1.541, 4.487, 10.252], [-3.115, 1.761, 10.269], [-0.008, 1.836, 10.298], [-1.68, 2.224, 12.366], [-4.035, 0.866, 12.5], [-1.625, -0.492, 12.703], [-3.982, -1.704, 13.793], [-2.43, 1.126, 14.658], [-0.878, 3.721, 15.256], [-0.879, 1.07, 16.859], [-3.214, -0.273, 16.861], [-3.221, 2.424, 16.889], [-0.891, 3.785, 18.567], [-3.996, -1.595, 19.1], [-2.443, 1.097, 19.739]]}, "structure_relaxed_in_r2scan": {"lattice_angstrom": [[0.0, 5.38, 0.0], [-4.659, -2.69, 0.0], [-0.901, 0.2, 36.027]], "species": ["Rh", "Rh", "Rh", "La", "Rh", "La", "N", "N", "N", "Al", "Al", "Al", "N", "N", "N", "Al", "Al", "Al", "N", "N", "N", "Al", "Al", "Al", "N", "N", "N", "Al", "Al", "Al", "N", "N", "N", "Al", "Al", "Al", "N", "N", "N", "Al", "Al", "Al", "N", "N", "N", "Al", "Al", "Al", "N", "N", "N", "Al", "Al", "Al", "N", "N", "N", "Al", "Al", "Al", "Rh", "Rh", "Rh", "La", "Rh", "La", "Rh", "Rh", "Rh", "La", "Rh", "La"], "cartesian_positions_angstrom": [[-1.57, 3.557, -14.662], [-3.936, -0.491, -14.659], [-3.903, 2.17, -14.643], [-1.582, 0.858, -12.959], [-0.052, 3.522, -12.392], [-3.133, -1.817, -12.17], [-1.575, 2.693, -10.288], [-3.099, -0.022, -10.289], [-4.646, -2.674, -10.274], [-1.52, 4.496, -9.662], [-3.112, 1.752, -9.658], [-0.032, 1.816, -9.659], [-1.55, 4.483, -7.762], [-3.107, 1.788, -7.761], [-0.003, 1.798, -7.761], [-4.658, -2.688, -7.174], [-1.556, 2.69, -7.171], [-3.105, -0.004, -7.171], [-3.106, -0.001, -5.272], [0.001, 0.0, -5.274], [-1.554, 2.69, -5.272], [-0.001, 1.793, -4.68], [-1.552, 4.484, -4.68], [-3.106, 1.793, -4.68], [0.0, 1.793, -2.781], [-1.553, 4.483, -2.781], [-3.106, 1.793, -2.781], [-3.106, 0.0, -2.193], [0.0, 0.0, -2.193], [-1.553, 2.69, -2.193], [-3.106, 0.0, -0.294], [0.0, 0.0, -0.294], [-1.553, 2.69, -0.294], [0.0, 1.793, 0.294], [-1.553, 4.483, 0.294], [-3.106, 1.793, 0.294], [0.0, 1.793, 2.193], [-1.553, 4.483, 2.193], [-3.106, 1.793, 2.193], [-3.106, 0.0, 2.781], [0.0, 0.0, 2.781], [-1.553, 2.69, 2.781], [-3.103, 0.004, 4.681], [0.002, 0.004, 4.675], [-1.551, 2.694, 4.682], [0.003, 1.794, 5.271], [-1.547, 4.49, 5.273], [-3.107, 1.798, 5.273], [0.003, 1.797, 7.168], [-3.111, 1.798, 7.172], [-1.539, 4.494, 7.173], [-3.1, 0.0, 7.758], [-1.554, 2.696, 7.745], [-4.651, -2.675, 7.79], [-3.092, -0.016, 9.651], [-1.566, 2.701, 9.633], [-4.64, -2.654, 9.715], [-1.531, 4.473, 10.311], [-3.097, 1.767, 10.289], [-0.018, 1.854, 10.293], [-1.708, 2.156, 12.455], [-4.053, 0.797, 12.512], [-1.676, -0.558, 12.763], [-4.028, -1.776, 13.836], [-2.494, 1.032, 14.724], [-0.92, 3.661, 15.315], [-0.919, 1.018, 16.893], [-3.273, -0.339, 16.891], [-3.263, 2.375, 16.933], [-0.937, 3.716, 18.606], [-4.051, -1.655, 19.153], [-2.485, 1.039, 19.66]]}}], "run_times": ["structure search with the learned potential PET-MAD (72 atoms): 392 s on 16 vCPUs (AMD EPYC).", "r²SCAN relaxation in our DFT code (72 atoms): 101 s on 16 vCPUs (AMD EPYC).", "r²SCAN single point in our DFT code (72 atoms): 95 s on 16 vCPUs (AMD EPYC)."]}